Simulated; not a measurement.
{"series": "Wet etching by HF, with 3 further water molecules: Ti(OH)₂–NHTi(OH)₃, with OH or OOH on the centre", "what_changes": "the number of OOH groups on the centre", "about": "These values are gathered from the members' own records, and the series may have further members that aren't given here. A pair of members is compared in the methods that have both. The methods disagree on it if two put it in opposite orders, each by more than any stated margin, and it's otherwise too close to tell if one is within that margin. Signs are counted likewise. A percentage is null where the mean size is within the margin. Agreement between methods doesn't show that they're right.", "quantities": [{"quantity": "the free-energy barrier at 25 °C, in kJ/mol, as the largest rise from the separate reactants, their complex or an intermediate", "methods_and_checks": ["Each cluster is a free molecule, whose name gives the bond that breaks after a dash, or as atoms 1 and 2 of its SMILES, and one step's rate isn't a film's etch rate. The functionals' values are def2-TZVPD single points by PySCF 2.15.1, in SMD water unless another continuum is named, on B3LYP-D4's structures, which a learned potential proposed, and with B3LYP-D4's vibrations. Any CCSD(T) is Psi4 1.11's DLPNO, with MP2's correction to the basis limit and ωB97M-V's solvation. The separate reactants are the cluster alone, and the etchant with its waters, each at 1 mol/L but for water, which is pure. Every method's barrier is along the path whose top is the lowest found by ωB97M-V, though it may start from a minimum beside that path, and every method's highest free energy is on that same path, which needn't be the lowest by the other methods. These calculations missed their check against measurements. ωB97M-V's barriers are 13 kJ/mol (17%) off on average for molecules in water, and order 49 of 53 clearly different pairs rightly, but its differences are about as far off as the measured ones are large. Against films' etch rates it's 27 kJ/mol (30%) off for Si, Ge and their compounds, and 44 (54%) too low for metals' oxides. It orders only 24 of 35 clear pairs of films rightly, and wrongly makes nitride faster than silica in dilute HF, and Ge slower than Si in H₂O₂.", "A metal starts with at most four neighbours here, fewer than it has in many solids, and so may react far more easily than its film. Its levels include its uptake of water, which is taken to be fast, so they aren't like for like with a nonmetal's. It can take up only the case's own few waters, which it shares with any second metal, so it may still have too few."], "members": [{"member": "Ti(OH)₃–NHTi(OH)₃", "note": "Binding first. The cluster's form has NH₂(Ti)(Ti) and O(Ti) in place of the named form's NH(Ti)(Ti) and OH(Ti), since none was found that is clearly lower by ωB97M-V. Its record lists a doubt.", "ωB97M-V": 25.4, "PBE0-D3(BJ)": 17.2, "r²SCAN-D4": 22.6, "LC-ωPBE-D3(BJ)": 26.0, "ωB97M-V in C-PCM": 23.3}, {"member": "Ti(OOH)(OH)₂–NHTi(OH)₃", "note": "Binding first. The cluster's form has NH₂(Ti)(Ti) and O(Ti) in place of the named form's NH(Ti)(Ti) and OH(Ti), since none was found that is clearly lower by ωB97M-V.", "ωB97M-V": 24.0, "PBE0-D3(BJ)": 22.2, "r²SCAN-D4": 14.3, "LC-ωPBE-D3(BJ)": 26.6, "ωB97M-V in C-PCM": 16.8}], "agreement": {"margin": 4.0, "all methods": {"on_each_member's_sign": {"agree": 2, "disagree": 0}, "on_each_pair's_order": {"agree": 0, "disagree": 1}}, "PBE0-D3(BJ) against ωB97M-V": {"on_each_member's_sign": {"agree": 2, "disagree": 0}, "on_each_pair's_order": {"agree": 0, "disagree": 0, "too_close_to_tell": 1}, "mean_difference": -5.0, "mean_absolute_difference_as_percent_of_the_mean_size": 20.2, "mean_absolute_difference_in_changes_between_members_as_percent_of_their_mean_size": null}, "r²SCAN-D4 against ωB97M-V": {"on_each_member's_sign": {"agree": 2, "disagree": 0}, "on_each_pair's_order": {"agree": 0, "disagree": 0, "too_close_to_tell": 1}, "mean_difference": -6.25, "mean_absolute_difference_as_percent_of_the_mean_size": 25.3, "mean_absolute_difference_in_changes_between_members_as_percent_of_their_mean_size": null}, "LC-ωPBE-D3(BJ) against ωB97M-V": {"on_each_member's_sign": {"agree": 2, "disagree": 0}, "on_each_pair's_order": {"agree": 0, "disagree": 0, "too_close_to_tell": 1}, "mean_difference": 1.6, "mean_absolute_difference_as_percent_of_the_mean_size": 6.5, "mean_absolute_difference_in_changes_between_members_as_percent_of_their_mean_size": null}, "ωB97M-V in C-PCM against ωB97M-V": {"on_each_member's_sign": {"agree": 2, "disagree": 0}, "on_each_pair's_order": {"agree": 0, "disagree": 0, "too_close_to_tell": 1}, "mean_difference": -4.65, "mean_absolute_difference_as_percent_of_the_mean_size": 18.8, "mean_absolute_difference_in_changes_between_members_as_percent_of_their_mean_size": null}}}, {"quantity": "the path's highest free energy above the separate reactants at 25 °C, in kJ/mol", "methods_and_checks": ["Each cluster is a free molecule, whose name gives the bond that breaks after a dash, or as atoms 1 and 2 of its SMILES, and one step's rate isn't a film's etch rate. The functionals' values are def2-TZVPD single points by PySCF 2.15.1, in SMD water unless another continuum is named, on B3LYP-D4's structures, which a learned potential proposed, and with B3LYP-D4's vibrations. Any CCSD(T) is Psi4 1.11's DLPNO, with MP2's correction to the basis limit and ωB97M-V's solvation. The separate reactants are the cluster alone, and the etchant with its waters, each at 1 mol/L but for water, which is pure. Every method's barrier is along the path whose top is the lowest found by ωB97M-V, though it may start from a minimum beside that path, and every method's highest free energy is on that same path, which needn't be the lowest by the other methods. These calculations missed their check against measurements. ωB97M-V's barriers are 13 kJ/mol (17%) off on average for molecules in water, and order 49 of 53 clearly different pairs rightly, but its differences are about as far off as the measured ones are large. Against films' etch rates it's 27 kJ/mol (30%) off for Si, Ge and their compounds, and 44 (54%) too low for metals' oxides. It orders only 24 of 35 clear pairs of films rightly, and wrongly makes nitride faster than silica in dilute HF, and Ge slower than Si in H₂O₂.", "A metal starts with at most four neighbours here, fewer than it has in many solids, and so may react far more easily than its film. Its levels include its uptake of water, which is taken to be fast, so they aren't like for like with a nonmetal's. It can take up only the case's own few waters, which it shares with any second metal, so it may still have too few."], "members": [{"member": "Ti(OH)₃–NHTi(OH)₃", "ωB97M-V": -24.6, "PBE0-D3(BJ)": -11.9, "r²SCAN-D4": -25.6, "LC-ωPBE-D3(BJ)": -18.3, "ωB97M-V in C-PCM": -21.4}, {"member": "Ti(OOH)(OH)₂–NHTi(OH)₃", "ωB97M-V": -7.1, "PBE0-D3(BJ)": 12.7, "r²SCAN-D4": -3.7, "LC-ωPBE-D3(BJ)": -0.2, "ωB97M-V in C-PCM": -11.0}], "agreement": {"margin": 4.0, "all methods": {"on_each_member's_sign": {"agree": 1, "disagree": 1}, "on_each_pair's_order": {"agree": 1, "disagree": 0}}, "PBE0-D3(BJ) against ωB97M-V": {"on_each_member's_sign": {"agree": 1, "disagree": 1}, "on_each_pair's_order": {"agree": 1, "disagree": 0}, "mean_difference": 16.2, "mean_absolute_difference_as_percent_of_the_mean_size": 102.5, "mean_absolute_difference_in_changes_between_members_as_percent_of_their_mean_size": 40.6}, "r²SCAN-D4 against ωB97M-V": {"on_each_member's_sign": {"agree": 1, "disagree": 0, "too_close_to_tell": 1}, "on_each_pair's_order": {"agree": 1, "disagree": 0}, "mean_difference": 1.2, "mean_absolute_difference_as_percent_of_the_mean_size": 13.9, "mean_absolute_difference_in_changes_between_members_as_percent_of_their_mean_size": 25.1}, "LC-ωPBE-D3(BJ) against ωB97M-V": {"on_each_member's_sign": {"agree": 1, "disagree": 0, "too_close_to_tell": 1}, "on_each_pair's_order": {"agree": 1, "disagree": 0}, "mean_difference": 6.6, "mean_absolute_difference_as_percent_of_the_mean_size": 41.6, "mean_absolute_difference_in_changes_between_members_as_percent_of_their_mean_size": 3.4}, "ωB97M-V in C-PCM against ωB97M-V": {"on_each_member's_sign": {"agree": 2, "disagree": 0}, "on_each_pair's_order": {"agree": 1, "disagree": 0}, "mean_difference": -0.35, "mean_absolute_difference_as_percent_of_the_mean_size": 22.4, "mean_absolute_difference_in_changes_between_members_as_percent_of_their_mean_size": 40.6}}}, {"quantity": "the free energy of the whole reaction with the neutral reagent, between separate molecules with no explicit water at 25 °C, in kJ/mol", "methods_and_checks": ["Each cluster is a free molecule, whose name gives the bond that breaks after a dash, or as atoms 1 and 2 of its SMILES, and one step's rate isn't a film's etch rate. The functionals' values are def2-TZVPD single points by PySCF 2.15.1, in SMD water unless another continuum is named, on B3LYP-D4's structures, which a learned potential proposed, and with B3LYP-D4's vibrations. Any CCSD(T) is Psi4 1.11's DLPNO, with MP2's correction to the basis limit and ωB97M-V's solvation. The separate reactants are the cluster alone, and the etchant with its waters, each at 1 mol/L but for water, which is pure.", "Against eight measured equilibria, ωB97M-V's net reactions are 28 kJ/mol (109%) too favourable for the four in which HF replaces a borate's OH, and 6 (47%) off on average for the rest.", "Against the NBS tables (Wagman et al., J. Phys. Chem. Ref. Data 11, Suppl. 2, 1982), ωB97M-V in SMD hydrates a lone HF 14 kJ/mol (43%) too weakly, and a water 4 kJ/mol (16%) too strongly, which by itself makes the side with HF too high."], "members": [{"member": "Ti(OH)₃–NHTi(OH)₃", "note": "The form of [OH][Ti]([OH])([OH])[NH][Ti]([OH])([OH])[OH] that is used has NH₂(Ti)(Ti) and O(Ti) in place of the named form's NH(Ti)(Ti) and OH(Ti), since none was found that is clearly lower by ωB97M-V. The form of [NH2][Ti]([OH])([OH])[OH] that is used has NH₃(Ti) and O(Ti) in place of the named form's NH₂(Ti) and OH(Ti), since none was found that is clearly lower by ωB97M-V.", "ωB97M-V": -124.3, "PBE0-D3(BJ)": -119.4, "r²SCAN-D4": -127.7, "LC-ωPBE-D3(BJ)": -125.2, "CCSD(T)": -113.6, "ωB97M-V in C-PCM": -127.6}, {"member": "Ti(OOH)(OH)₂–NHTi(OH)₃", "note": "The form of O[O][Ti]([OH])([OH])[NH][Ti]([OH])([OH])[OH] that is used has NH₂(Ti)(Ti) and O(Ti) in place of the named form's NH(Ti)(Ti) and OH(Ti), since none was found that is clearly lower by ωB97M-V. The form of [NH2][Ti]([OH])([OH])[OH] that is used has NH₃(Ti) and O(Ti) in place of the named form's NH₂(Ti) and OH(Ti), since none was found that is clearly lower by ωB97M-V.", "ωB97M-V": -96.7, "PBE0-D3(BJ)": -86.2, "r²SCAN-D4": -92.2, "LC-ωPBE-D3(BJ)": -95.6, "CCSD(T)": -100.4, "ωB97M-V in C-PCM": -94.2}], "agreement": {"margin": 4.0, "all methods": {"on_each_member's_sign": {"agree": 2, "disagree": 0}, "on_each_pair's_order": {"agree": 1, "disagree": 0}}, "PBE0-D3(BJ) against ωB97M-V": {"on_each_member's_sign": {"agree": 2, "disagree": 0}, "on_each_pair's_order": {"agree": 1, "disagree": 0}, "mean_difference": 7.7, "mean_absolute_difference_as_percent_of_the_mean_size": 7.0, "mean_absolute_difference_in_changes_between_members_as_percent_of_their_mean_size": 20.3}, "r²SCAN-D4 against ωB97M-V": {"on_each_member's_sign": {"agree": 2, "disagree": 0}, "on_each_pair's_order": {"agree": 1, "disagree": 0}, "mean_difference": 0.55, "mean_absolute_difference_as_percent_of_the_mean_size": 3.6, "mean_absolute_difference_in_changes_between_members_as_percent_of_their_mean_size": 28.6}, "LC-ωPBE-D3(BJ) against ωB97M-V": {"on_each_member's_sign": {"agree": 2, "disagree": 0}, "on_each_pair's_order": {"agree": 1, "disagree": 0}, "mean_difference": 0.1, "mean_absolute_difference_as_percent_of_the_mean_size": 0.9, "mean_absolute_difference_in_changes_between_members_as_percent_of_their_mean_size": 7.2}, "CCSD(T) against ωB97M-V": {"on_each_member's_sign": {"agree": 2, "disagree": 0}, "on_each_pair's_order": {"agree": 1, "disagree": 0}, "mean_difference": 3.5, "mean_absolute_difference_as_percent_of_the_mean_size": 6.5, "mean_absolute_difference_in_changes_between_members_as_percent_of_their_mean_size": 52.2}, "ωB97M-V in C-PCM against ωB97M-V": {"on_each_member's_sign": {"agree": 2, "disagree": 0}, "on_each_pair's_order": {"agree": 1, "disagree": 0}, "mean_difference": -0.4, "mean_absolute_difference_as_percent_of_the_mean_size": 2.6, "mean_absolute_difference_in_changes_between_members_as_percent_of_their_mean_size": 21.0}}}]}